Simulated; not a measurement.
{"property": "formation energy and charge levels of a defect in a 2D semiconductor or insulator", "host": "monolayer phosphorene (black phosphorus)", "formula": "P", "defect": "an adatom of Ti", "symbol": "Ti_ad", "series": ["Adatoms on monolayer phosphorene, with what is put in changing", "Monolayers with Ti as an adatom, with the host changing"], "method": "Plane-wave PAW DFT in our DFT code, on a free-standing monolayer that repeats only in its plane, with no symmetry and no vibrations. r²SCAN+rVV10 made 128 rough relaxations in a cell of 48 sites at one k-point, from different sites, remade bonds, random moves and net spins, and from the lowest neutral shapes among 120 relaxations in the learned potential PET-MAD and in another. r²SCAN+rVV10 relaxed the lowest few at each charge in the main cell of 144 sites at Γ, and HSE06, which has no dispersion here, relaxed the lowest few of those, and each charge's shape at the next. r²SCAN+rVV10 also tried HSE06's lowest. rev-vdW-DF2 relaxed only r²SCAN+rVV10's lowest, or failing that HSE06's. Each of these three functionals has its own lattice, which is held. Forces were brought under 0.025 eV/Å. The charges from −2 to +2 were tried. The screened hybrid is a single point on HSE06's structure. It is r²SCAN with a share of exact exchange that follows the sheet's calculated screening, from 7% at short range to 100% at long range. Spin–orbit coupling is only in the values that name it, which are single points with any moment along the normal. Each listed charge's lowest state in the main cell was tested by our DFT code's search for lower electronic states. A charged cell is corrected to a lone defect by our own form of the dielectric-slab correction (after Komsa and others, Phys. Rev. X 4, 031044), with r²SCAN+rVV10's static polarisabilities and the far atoms' potentials.", "lab_check_and_known_error": "This kind missed its lab check for levels, sites and ionisation energies, and passed it for the type of doping. The levels were measured by tunnelling in Mo and W dichalcogenides on substrates, while these sheets are free, and are themselves uncertain by 0.1 to 0.35 eV. With spin–orbit shifts added, HSE06's one-electron levels missed 21 measured depths by 0.30 eV on average (14% of the gap, against a mark of 10%), mostly by being shallower, and ordered 87% of clearly different pairs rightly. Its charge transition levels missed 12 by 0.29 eV (15%), the screened hybrid's by 0.27 (14%), and both ordered only 55% rightly. HSE06 had the measured type of doping in 24 of 26 cases, and the site, shape or spin in 10 of 14, some of them measured on thicker crystals, and two hosts' ionisation energies missed by 3% on average. Before doubtful measurements were set aside those were 25 of 29, 10 of 15 and, for three hosts, 6%. No formation energy was checked against a measurement. In r²SCAN+rVV10, and mostly in Mo and W dichalcogenides, a cell about twice as large moved formation energies and levels by 0.02 eV on average (under 1% of the mean energy or gap), though a shallow carrier's can move by 0.2. In that functional VASP repeated 49 formation energies to 0.02 eV on average (0.7% of their mean size), and 99 levels to under 0.01 eV (0.3% of the gap). In 59 cases from across this kind, a search with three times the starts found an HSE06 state that was over 0.1 eV lower (4% of a typical gap) at 10 of 195 charges, by up to 0.85 eV, though at none in a Mo or W dichalcogenide.", "definitions": "A defect counts as named while its guests stay near their sites and no other atom leaves its own by most of a bond. Other defects of the same atoms, such as swaps, weren't searched in full. Charge transition levels are thermodynamic, between the lowest shapes and spins found at each charge, and include the weakly screened energy of charging a sheet in vacuum. Of the band gaps, only the screened hybrid's and G₀W₀'s have that energy too, so a level just beyond another method's edge (a negative depth) can be inside a free sheet's gap. The screened hybrid's depths can be a few tenths of an eV too large, as its gap is mostly wider than G₀W₀'s and lacks spin–orbit coupling. A substrate or a dielectric would narrow the gap, and make donors and acceptors shallower. A carrier spreads over the cell if its mean weight on the outer half of the atoms is over 60% of that on all. A charge that is only such a carrier isn't counted, and a method that doesn't hold a charge has no value for its levels. A defect that is positive at mid-gap acts as a donor, and one that is negative as an acceptor, while a neutral one may still be a deep trap. There two charges are given where a level lies within 0.1 eV, and a neutral defect's spread carrier counts as given up. The screening length is 2π times the in-plane polarisability. One-electron levels are Kohn–Sham eigenvalues above that method's valence band, aligned by the far atoms with no charge correction. They're among the ten bands on either side of the last filled one, less those that spread over the cell. Without spin or spin–orbit coupling each holds two electrons. HSE06's solid reservoirs have r²SCAN+rVV10's cells, which are scaled to its own minimum unless they hold layers, chains or molecules. In a limit that is rich in one of the host's elements, the monolayer sets the other's, and no further compound is considered. A method in which the monolayer is unstable against its elements has no such limits. Heights count from the bent sheet, and nearest atoms are in Å from the defect's middle, with z along the normal. Moments are Hirshfeld's. A small v is a vacancy.", "notes": ["In HSE06 and r²SCAN+rVV10 neutral Ti_ad is metastable, since the same atoms are lower as another defect, which is described at the end. No barrier between them was calculated, and no other neutral value is of that form.", "Ti_ad(-1) has another spin within 0.05 eV in HSE06, so its spin is undecided.", "Ti_ad(-1) bends or strains the whole cell, so its energy depends on the cell's size.", "In HSE06 the level to the charge +2 lies well inside the valence band, and isn't listed.", "At the charge -2, HSE06 didn't hold a further electron at the defect."], "host_values": {"lattice_constants_Å": {"HSE06": [3.284, 4.583], "r²SCAN+rVV10": [3.288, 4.587], "rev-vdW-DF2": [3.309, 4.541]}, "bonds_in_HSE06_Å": {"P–P": [2.2, 2.23]}, "band_gap_eV": {"HSE06": 1.6, "screened hybrid": 2.15, "r²SCAN+rVV10": 1.03, "rev-vdW-DF2": 0.78, "r²SCAN+rVV10 with spin–orbit coupling": 1.03, "G₀W₀ from r²SCAN, on HSE06's structure": 2.18}, "valence_band_from_the_vacuum_eV": {"HSE06": -5.46, "screened hybrid": -5.76, "r²SCAN+rVV10": -5.2, "rev-vdW-DF2": -5.16, "r²SCAN+rVV10 with spin–orbit coupling": -5.2}, "static_screening_length_in_r²SCAN+rVV10_Å": 32.4}, "formation_energy_when_neutral_eV": {"caution": "Some of these results are doubtful; see the notes after them.", "from hcp Ti": {"HSE06": 1.4, "r²SCAN+rVV10": 1.56, "rev-vdW-DF2": 1.67}, "notes_on_the_results": {"caution": ["At the charge 0 the same atoms were 1.4 eV lower as another defect, in HSE06, which isn't counted."]}}, "energy_released_as_the_free_neutral_atom_joins_the_sheet_eV": {"HSE06": 2.69, "r²SCAN+rVV10": 3.32, "rev-vdW-DF2": 3.73}, "charge_with_the_Fermi_level_at_mid_gap": {"HSE06": "+1 or 0", "screened hybrid": "0", "r²SCAN+rVV10": "0", "rev-vdW-DF2": "0"}, "charges_stable_within_the_gap": {"HSE06": [1, 0], "screened hybrid": [1, 0]}, "charge_transition_levels": [{"transition": "(+1/0)", "caution": "Some of these results are doubtful; see the notes after them.", "from_the_vacuum_eV": {"HSE06": -4.72, "screened hybrid": -4.81, "r²SCAN+rVV10": -4.9, "rev-vdW-DF2": -5.16, "r²SCAN+rVV10 with spin–orbit coupling": -4.9}, "above_the_valence_band_eV": {"HSE06": 0.74, "screened hybrid": 0.95, "r²SCAN+rVV10": 0.29, "rev-vdW-DF2": 0.0, "r²SCAN+rVV10 with spin–orbit coupling": 0.29}, "below_the_conduction_band_eV": {"HSE06": 0.85, "screened hybrid": 1.21, "r²SCAN+rVV10": 0.74, "rev-vdW-DF2": 0.78, "r²SCAN+rVV10 with spin–orbit coupling": 0.74}, "notes_on_the_results": {"caution": ["At the charge 0 the same atoms were 1.4 eV lower as another defect, in HSE06, which isn't counted."]}}, {"transition": "(0/-1)", "caution": "Some of these results are doubtful; see the notes after them.", "from_the_vacuum_eV": {"HSE06": -3.42, "screened hybrid": -3.43}, "above_the_valence_band_eV": {"HSE06": 2.04, "screened hybrid": 2.33}, "below_the_conduction_band_eV": {"HSE06": -0.44, "screened hybrid": -0.18}, "notes_on_the_results": {"caution": ["The defect overlaps its images, so this value depends on the cell's size. At the charge -1 the carrier is lower when spread over the cell in HSE06, where a higher state that holds it is counted. At the charge 0 the same atoms were 1.4 eV lower as another defect, in HSE06, which isn't counted. At the charge -1 the same atoms were 1.9 eV lower as another defect, in r²SCAN+rVV10's rough search, which isn't counted."]}}], "agreement_of_the_methods": "HSE06, r²SCAN+rVV10 and rev-vdW-DF2 agree on the sign of the formation energy from the elements, and span 0.27 eV, or 16% of the largest. HSE06, screened hybrid, r²SCAN+rVV10 and rev-vdW-DF2 agree on its charge at mid-gap, though a level lies close to there. From the vacuum, the 4 functionals' (+1/0) levels span 0.44 eV, or 28% of HSE06's gap. From the vacuum, the 2 functionals' (0/-1) levels span 0.01 eV, or 1% of HSE06's gap.", "states": [{"charge": 1, "method": "HSE06", "net_spin_μB": 3, "structure": "One Ti lies 1.54 Å beyond the sheet's outer plane of atoms, in a hollow, with 4 P at 2.49, 2.54 (×2) and 3.17 Å. The sheet bends by 0.2 Å across the cell.", "largest_moments_μB": ["Ti 2.26", "P 0.13", "P 0.10", "P 0.10", "P 0.07"], "Bader_charges_e": ["Ti +1.11"], "one_electron_levels_in_the_gap_eV": {"HSE06": ["1.46: up, empty, 77% on P, 23% on Ti", "1.26: down, empty, 87% on P, 13% on Ti"], "r²SCAN+rVV10 with spin–orbit coupling": ["0.70: empty", "0.96: empty"]}, "charge_correction_eV": 0.69, "nearest_atoms": ["Ti 0.00 0.00 2.40", "P 0.00 -1.90 0.80", "P 1.56 1.20 0.80", "P -1.56 1.20 0.80", "P 0.00 2.75 0.82"]}, {"charge": 0, "method": "HSE06", "net_spin_μB": 2, "structure": "One Ti lies 1.58 Å beyond the sheet's outer plane of atoms, in a hollow, with 4 P at 2.42, 2.48 (×2) and 3.14 Å. The sheet bends by 0.3 Å across the cell.", "largest_moments_μB": ["Ti 1.83", "P 0.07"], "Bader_charges_e": ["Ti +1.08"], "one_electron_levels_in_the_gap_eV": {"HSE06": ["0.34: up, filled, 55% on P, 45% on Ti", "0.88: down, filled, 79% on P, 21% on Ti"], "r²SCAN+rVV10 with spin–orbit coupling": ["0.01: filled", "0.19: filled", "0.56: filled"]}, "nearest_atoms": ["Ti 0.00 0.00 2.38", "P 0.00 1.81 0.78", "P 1.50 -1.14 0.77", "P -1.50 -1.14 0.77", "P 0.00 -2.73 0.82"], "next_states_found": [{"higher_by_eV": {"HSE06": 0.16}, "net_spin_μB": 2, "structure": "One Ti lies 1.19 Å beyond the sheet's outer plane of atoms, in a hollow, with 4 P at 2.38, 2.46, 2.52 and 2.61 Å. Of the host's atoms, these have drawn apart: P–P from 2.20 to 2.93 Å. The sheet bends by 0.6 Å across the cell."}, {"higher_by_eV": {"HSE06": 0.32}, "net_spin_μB": 4, "structure": "One Ti lies 1.59 Å beyond the sheet's outer plane of atoms, in a hollow, with 4 P at 2.50, 2.56 (×2) and 3.17 Å. The sheet bends by 0.2 Å across the cell."}]}, {"charge": -1, "method": "HSE06", "net_spin_μB": 3, "structure": "One Ti lies 1.22 Å beyond the sheet's outer plane of atoms, in a hollow, with 4 P at 2.39, 2.46, 2.54 and 2.58 Å. Of the host's atoms, these have drawn apart: P–P from 2.20 to 2.92 Å. The sheet bends by 0.6 Å across the cell.", "largest_moments_μB": ["Ti 1.79", "P 0.10", "P 0.09", "P 0.07", "P 0.06"], "Bader_charges_e": ["Ti +1.17"], "one_electron_levels_in_the_gap_eV": {"HSE06": ["0.03: up, filled, 79% on P, 21% on Ti", "0.33: up, filled, 80% on P, 21% on Ti", "1.43: up, filled, 85% on P, 15% on Ti", "0.20: down, filled, 96% on P"]}, "charge_correction_eV": 0.54, "nearest_atoms": ["Ti 0.00 0.00 1.81", "P 1.18 -0.74 -0.14", "P -2.09 -0.76 0.76", "P -0.74 -2.38 1.33", "P -0.34 2.20 0.50"], "next_states_found": [{"higher_by_eV": {"HSE06": 0.0}, "net_spin_μB": 1, "structure": "One Ti lies 1.22 Å beyond the sheet's outer plane of atoms, in a hollow, with 4 P at 2.38, 2.42, 2.51 and 2.57 Å. Of the host's atoms, these have drawn apart: P–P from 2.20 to 2.94 Å. The sheet bends by 0.6 Å across the cell."}]}], "lowest_neutral_shapes_of_the_search": [{"method": "r²SCAN+rVV10, roughly, in the small cell", "above_the_lowest_eV": 0.0, "net_spin_μB": 2, "structure": "One Ti lies 1.55 Å beyond the sheet's outer plane of atoms, in a hollow, with 4 P at 2.40, 2.44 (×2) and 3.14 Å. The sheet bends by 0.1 Å across the cell."}, {"method": "r²SCAN+rVV10, roughly, in the small cell", "above_the_lowest_eV": 0.03, "net_spin_μB": 2, "structure": "One Ti lies 1.15 Å beyond the sheet's outer plane of atoms, in a hollow, with 4 P at 2.37, 2.45, 2.50 and 2.60 Å. Of the host's atoms, these have drawn apart: P–P from 2.21 to 2.91 Å. The sheet bends by 0.4 Å across the cell."}, {"method": "r²SCAN+rVV10, roughly, in the small cell", "above_the_lowest_eV": 0.41, "net_spin_μB": 0, "structure": "One Ti lies 1.12 Å beyond the sheet's outer plane of atoms, in a hollow, with 4 P at 2.26, 2.29 (×2) and 2.99 Å. Of the host's atoms, these have drawn apart: P–P from 2.21 to 3.13 Å (×2). The sheet bends by 0.3 Å across the cell."}, {"method": "r²SCAN+rVV10, roughly, in the small cell", "above_the_lowest_eV": 0.45, "net_spin_μB": 0, "structure": "One Ti lies 1.44 Å beyond the sheet's outer plane of atoms, in a hollow, with 4 P at 2.32, 2.35 (×2) and 2.87 Å. The sheet bends by 0.2 Å across the cell."}], "the_same_neutral_atoms_as_another_defect": {"lower_by_eV": {"HSE06": 1.36, "r²SCAN+rVV10": 1.55}, "method": "HSE06", "net_spin_μB": 0, "structure": "One Ti lies 0.32 Å from the sheet's middle plane, in a hollow, with 8 P at 2.36 (×2), 2.49 (×3), 2.79, 2.83 and 3.01 Å. Of the host's atoms, these have drawn apart: P–P from 2.23 to 3.56 Å (×2). The sheet bends by 0.6 Å across the cell."}, "run_times": ["r²SCAN+rVV10 single point in our DFT code (48 atoms): 12 s on 4 vCPUs (AMD EPYC).", "r²SCAN+rVV10 rough relaxations of the search, up to eight in turn, in our DFT code, 22 runs (49 atoms): 92 to 4,356 s each on 4 vCPUs (AMD EPYC, Intel Xeon).", "relaxations with a learned potential, and not DFT (49 atoms): 10 s on one shared H100.", "relaxations with the learned potential PET-MAD, and not DFT (49 atoms): 127 s on 16 vCPUs (AMD EPYC).", "r²SCAN+rVV10 single point in our DFT code, 4 runs (144 to 145 atoms): 32 to 124 s each on 16 vCPUs (AMD EPYC).", "r²SCAN+rVV10 relaxation in our DFT code, 15 runs (145 atoms): 83 to 536 s each on 16 vCPUs (AMD EPYC, Intel Xeon).", "HSE06 single point in our DFT code (144 atoms): 13 s on one H200.", "HSE06 relaxation in our DFT code, 3 runs (145 atoms): 425 to 1,030 s each on 16 vCPUs (AMD EPYC).", "HSE06 relaxation in our DFT code, 8 runs (145 atoms): 14 to 33 s each on one H200.", "HSE06 relaxation in our DFT code (145 atoms): 30 s on one H100.", "r²SCAN+rVV10 search for a lower electronic state in our DFT code, 3 runs (145 atoms): 215 to 331 s each on 16 vCPUs (AMD EPYC, Intel Xeon).", "HSE06 search for a lower electronic state in our DFT code, 5 runs (145 atoms): 30 to 53 s each on one H200.", "screened hybrid single point in our DFT code (144 atoms): 35 s on one H200.", "screened hybrid single point with a search for a lower electronic state in our DFT code, 4 runs (145 atoms): 95 to 128 s each on one H200.", "rev-vdW-DF2 single point in our DFT code (144 atoms): 20 s on 16 vCPUs (AMD EPYC).", "rev-vdW-DF2 relaxation with a search for a lower electronic state in our DFT code, 4 runs (145 atoms): 196 to 321 s each on 16 vCPUs (AMD EPYC).", "r²SCAN+rVV10 spin–orbit single point in our DFT code (144 atoms): 10 s on one H100.", "r²SCAN+rVV10 spin–orbit single point with a search for a lower electronic state in our DFT code, 2 runs (145 atoms): 24 s each on one H200."]}